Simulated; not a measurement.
{"formula": "Bi3(TeO6)(BO3)", "space_group": "P6_3", "property": "relaxed structure and ground state", "method": {"name": "RPBE", "program": "dft", "in_general": "The crystal is relaxed with density functional theory in a plane-wave PAW code, using RPBE, a GGA functional, with spin. DFT starts from a learned potential's guess (PET-MAD or PET-OMat) where that lies near the starting structure, and from the starting structure too where the guess goes far. A few collinear magnetic orders are tried wherever a moment survives, and the relaxation keeps the starting symmetry unless such an order lowers it. All this is at 0 K, for perfectly ordered crystals, without zero-point energy, spin–orbit coupling, a Hubbard U or long-range dispersion forces.", "caveats": ["Spin–orbit coupling, which is left out, may narrow this gap. In our tests on 266 insulators with bismuth, pooled over methods from PBE and r²SCAN to hybrids and G₀W₀, it took 0.45 eV off the gap in the median, and up to 1.7."]}, "values": {"volume_Å3_per_atom": 15.37, "density_g_per_cm3": 7.02, "formation_energy_eV_per_atom": -1.287, "band_gap_eV": 2.77, "least_direct_gap_eV": 2.86, "magnetic_order": "none"}, "structure": {"cell": {"a": 9.096, "c": 6.008}, "sites": [["Bi", "6c", 0.0361, 0.3405, 0], ["B", "2a", 0, 0, 0.1826], ["Te", "2b", "1/3", "2/3", 0.5176], ["O", "6c", 0.0837, 0.1768, 0.6804], ["O", "6c", 0.1281, 0.5859, 0.705], ["O", "6c", 0.2172, 0.7555, 0.3299]], "relaxed_in": "RPBE", "starting_structure": "a measured one from the Crystallography Open Database", "before_relaxation": {"space_group": "P6_3", "cell": {"a": 8.751, "c": 5.898}, "sites": [["Bi", "6c", 0.0479, 0.3462, 0], ["B", "2a", 0, 0, 0.1819], ["Te", "2b", "1/3", "2/3", 0.5256], ["O", "6c", 0.0804, 0.1813, 0.6736], ["O", "6c", 0.126, 0.5853, 0.7111], ["O", "6c", 0.2135, 0.7536, 0.339]]}}, "measured": ["Measured at an unlisted temperature: a = 8.751 Å and c = 5.898 Å (Xia et al., Journal of the American Chemical Society, 2016; COD 4125285). The relaxed volume is 10.1% larger. In the measured cell, the relaxed fractional coordinates put every atom within 0.09 Å of its measured place."], "notes_on_the_results": {"notes": ["Relaxed Bi₃(TeO₆)(BO₃): space group P6_3, 28 atoms in the primitive cell, 15.37 Å³ per atom, 7.02 g/cm³", "Neighbours: Bi has 6 O (3 at 2.26 to 2.29 and 3 at 2.58 to 2.64 Å). B has 3 O at 1.39 Å. Te has 6 O (3 at 1.97 and 3 at 1.98 Å) [TeO₆ octahedron, angles 83 to 96°]. O1 has 1 B at 1.39 Å and 2 Bi at 2.29 and 2.60 Å. O2 has 1 Te at 1.98 Å and 2 Bi at 2.28 and 2.64 Å. O3 has 1 Te at 1.97 Å and 2 Bi at 2.26 and 2.58 Å.", "Formation energy: −1.287 eV per atom, from rhombohedral Bi (space group R-3m), α-rhombohedral B (space group R-3m), trigonal Te (space group P3_121) and O₂ molecules.", "Magnetism: no moments survive from a start with parallel spins.", "Band gap (RPBE): 2.77 eV, indirect, from a point near k = (0, 0, 0.18) to a point near k = (0, 0, 0.36). At their nearest, the two edges' k-points lie 0.19 Å⁻¹ apart. The least direct gap is 2.86 eV, at a point near k = (0, 0, 0.29). Spin–orbit coupling, which is left out, may narrow this gap. In our tests on 266 insulators with bismuth, pooled over methods from PBE and r²SCAN to hybrids and G₀W₀, it took 0.45 eV off the gap in the median, and up to 1.7. Here k is in the reciprocal axes of the conventional cell."]}, "run_times": {"this_calculation": ["RPBE single point, 2 runs (28 atoms): 19 s (96 k-points) and 71 s (36 k-points, spin-polarised) on 4 vCPUs.", "RPBE relaxation (28 atoms, 36 k-points, 9 steps): 33 s on 4 vCPUs (AMD EPYC).", "RPBE single point with band energies (28 atoms, 36 k-points, bands at 54 k-points): 14 s on 16 vCPUs (AMD EPYC).", "RPBE single point with band energies (28 atoms, 36 k-points, bands at 23 k-points): 69 s on 4 vCPUs (Intel Xeon).", "Together these used 17 vCPU-minutes."]}}